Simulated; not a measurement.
{"stack_from_the_bottom_up": "Mo(110) | about 11 O atoms per nm² | Mo(110)", "subject": "The electrical resistance and the adhesion of a join that holds foreign atoms, such as an etch, a precursor or the air leaves, as at the floor of a via in a chip's wiring.", "series": ["O between two crystals of Mo(110) (what changes is its amount)"], "method": {"structure": "Plane-wave PAW r²SCAN in our DFT code, at 0 K, with a smooth cutoff centred on 540 eV and no spin–orbit coupling. The slab has 86 atoms and 56 Å², with vacuum beyond it and a dipole correction. Its crystals share one plane lattice, at which each bulk was relaxed along the normal. Each lead's outer planes keep that bulk's spacing, and the upper ones move as one block. The rest was relaxed with 14 k-points in the plane and 0.2 eV of Gaussian smearing, without spin.", "search": "The learned potentials PET-MAD-XS and PET-MAD proposed forms, in 720 relaxations and short anneals. Those varied each crystal's translation and twin, the foreign atoms' places, and the number of each lead's atoms at its face (by whole formula units), which come from or go to its bulk. 3 of 4 independent searches ended within 0.01 J/m² of PET-MAD's lowest. r²SCAN relaxed 13 forms, and the lowest that kept both leads' crystals whole is given, whose start PET-MAD had put 0.33 J/m² over its own. The faces, their orientation and the repeat were chosen, and the foreign atoms were kept at the join and from forming a gas's molecules, so their loss wasn't tried.", "resistance": "Landauer transmission at zero bias between two semi-infinite perfect crystals, from plane-wave PAW DFT in our DFT code, in r²SCAN, PBEsol and LAK (the meta-GGA of Lebeda, Aschebrock and Kümmel), all on one structure. The junction's potential comes from a slab of 166 atoms, with about 15 Å or more of each crystal, k-points that span 38 Å or more, a Gaussian smearing of 0.1 eV and no search for lower electronic states. Each crystal's potential comes from a bulk run of its own. The plane waves fade out smoothly around 540 eV in r²SCAN, 510 eV in PBEsol and 570 eV in LAK. The conductance per area, G, is averaged over the electrons' energies at 300 K, with the atoms at rest, and is summed over 100 inequivalent k-points in r²SCAN, on a fixed mesh of 14×14. With G₁ and G₂ the perfect crystals' ballistic conductances, the specific resistance is 1/G − (1/G₁ + 1/G₂)/2, a formula that takes the arriving electrons' directions to be randomised. 1 fΩ m² is 10⁻¹⁵ Ω m².", "adhesion": "The work of separation is the least that was found for a cut at the join, with the foreign atoms free to take any place on either face, so a fast crack may need more. The leads' atoms only relax after each such move, though that can rebuild a face. None comes from or goes to the bulk on parting, so the faces keep any vacancies of the join. The potentials relaxed 761 partings, and r²SCAN their best 6. Those came from two independent searches, whose works agreed within 0.01 J/m². They tried other places for the foreign atoms only in cuts that ran among them or within about a plane of the nearest, though then from any depth, and only relaxed the other cuts. Each half keeps the stack's plane lattice, and was shaken and relaxed by r²SCAN, with no other search for reconstructions. The energies are single points with 32 k-points and 0.15 eV of smearing, extrapolated to none, each with a search for lower electronic states, which tries other magnetic orders in r²SCAN only. PBEsol and RPBE use r²SCAN's structures, scaled evenly to their own mean volume of the two leads."}, "checks_and_errors": {"resistance": "This method missed its lab check. On sharp joins of 27 pairs of elemental metals, the main method differed from the resistances measured in cold, mostly sputtered multilayers by a factor of 1.8 on average, with 16 too high, and several off by over threefold. A magnet counted by a quarter of the sum of its two spins' resistances. Without the 4 pairs that mix most in those samples the mean factor was 1.6. Where two pairs' measurements differ by over 75%, it ordered them rightly 83% of the time. Through a layer of h-BN it was many orders of magnitude under the one measurement, whose transferred sheet may not have been in clean contact. We found no usable measurement for a conducting liner, a residue or a compound's join. As a second code, SIESTA with TBtrans repeated 88 of our smaller junctions in PBEsol, on the same structures and by the same formula. Of those, 53 had a liner or residue, and 81 were drawn at random. It gave no result on 2 more. It hadn't finished 2 more. Our DFT code's whole resistance differed from SIESTA's by a median 1.9%, and by at most 17%.", "adhesion": "Works of adhesion missed our lab check, on 12 similar pairs, nearly all with Cu. Clean cells at 0 K differed from the measurements, most of which were made hot, by 99% of their size on average (10 too high).", "our_tests_of_these_stacks": "In 12 stacks, longer leads with refined k-points moved the resistance by under 4%, but by 9% through graphene. In eight, denser k-points moved the work by under 1%. The structure is far less sure. Nearly tied forms have differed twofold in resistance. In ten such joins a repeat of 1.6 to 2 times the area, with nearly the same amount, changed the resistance by a median 11% and by up to 33%. It changed the work by a median 11% and by up to 43%, except that the weakest join's doubled. Those changes include any misses of the searches. In 12 drawn at random, a search of twice the effort from another seed ended over 0.01 J/m² lower twice and higher twice, by up to 0.09 J/m² (about 4% of a typical work). ", "limits": "A join with foreign atoms is in the lowest form that was found with the conductors' faces free to rearrange, and not as a process would leave it. Leads of one conductor are aligned or twinned, so their clean join has no ordinary grain boundary and little or no resistance, whereas two conductors' has its own. The repeat is too small for wide islands. Semilocal functionals can make an oxide or a halide conduct too well."}, "layers_in_r²SCAN": {"lower Mo": {"crystal": "bcc", "surface_cells": 8, "principal_strains_in_the_plane_percent": [0.0, 0.0], "strain_along_the_normal_percent": 0.0}, "O": {"atoms": {"O": 6}, "atoms_per_nm2": 10.7, "range_of_their_heights_A": 0.02}, "upper Mo": {"crystal": "bcc", "surface_cells": 8, "principal_strains_in_the_plane_percent": [0.0, 0.0], "strain_along_the_normal_percent": 0.0, "least_angle_between_its_closest_rows_and_those_of_the_crystal_below_deg": 0}, "the_conductor's_atoms_at_the_join_beyond_two_perfect_faces": 0}, "resistance": {"by_method": {"r²SCAN": {"specific_resistance_fOhm_m2": 2.65, "conductance_per_fOhm_m2": 0.2849, "perfect_crystal's_ballistic_conductance_per_fOhm_m2": 1.16, "percent_of_channels_reflected": 75.4, "change_in_the_resistance_on_every_other_k_point_percent": 4.3}, "PBEsol": {"specific_resistance_fOhm_m2": 2.36, "conductance_per_fOhm_m2": 0.3125, "perfect_crystal's_ballistic_conductance_per_fOhm_m2": 1.19, "percent_of_channels_reflected": 73.8, "change_in_the_resistance_on_every_other_k_point_percent": 3.1}, "LAK": {"specific_resistance_fOhm_m2": 2.94, "conductance_per_fOhm_m2": 0.2607, "perfect_crystal's_ballistic_conductance_per_fOhm_m2": 1.12, "percent_of_channels_reflected": 76.6, "change_in_the_resistance_on_every_other_k_point_percent": 3.9}}, "range_across_methods_as_percent_of_their_mean": 21.8, "what_it_adds_to_a_via_of_10_by_10_nm_in_r²SCAN_ohm": 26.5}, "adhesion": {"the weakest cut": {"work_of_separation_J_m2": {"r²SCAN": 1.89, "PBEsol": 1.97, "RPBE": 1.11}, "O_atoms_on_each_half": {"lower": 2, "upper": 4}, "outer_layers_of_each_relaxed_half_ending_at_its_face": {"lower": "8 Mo / 8 Mo / 2 O", "upper": "8 Mo / 8 Mo / 4 O"}, "work_functions_of_the_parted_faces_in_r²SCAN_eV": {"lower half": 4.7, "upper half": 4.88}}}, "the_last_work_in_two_codes_by_r²SCAN_on_the_relaxation's_k_points_J_m2": {"VASP": 1.87, "our DFT code": 1.86}, "other_low_forms": [{"r²SCAN_energy_over_the_given_form_J_m2": 0.039, "r²SCAN_specific_resistance_fOhm_m2": 1.92}, {"r²SCAN_energy_over_the_given_form_J_m2": 0.062, "r²SCAN_specific_resistance_fOhm_m2": 2.25}], "bonds_and_charges_in_r²SCAN": {"O": {"its_atoms": {"O": {"atoms": 6, "mean_bader_charge_e": -1.19}}, "their_neighbours": {"O-O": {"shortest_A": 2.58}, "O-Mo": {"shortest_A": 2.02, "within_2.53_A": {"for_each_atom": 4.0, "mean_A": 2.08}}}, "the_leads'_atoms_that_it_touches_beyond_that_range": {"Mo": {"atoms": 14, "mean_bader_charge_e": 0.48}}}, "the leads' deeper relaxed planes": {"lower Mo": {"Mo": {"atoms": 16, "mean_bader_charge_e": 0.03}}, "upper Mo": {"Mo": {"atoms": 16, "mean_bader_charge_e": 0.01}}}, "net_bader_charge_e_per_nm2": {"O": -12.7}}, "notes": ["From the bottom up, the repeat's layers of atoms around the O are 8 Mo / 8 Mo / 6 O / 8 Mo / 8 Mo, with 2.2, 1.2, 2.0 and 2.2 Å between their mean heights. One plane there is crossed by no bond of under 3.14 Å between the leads' atoms."], "structure": {"about": "The relaxed slab. Its first 16 atoms and its next 16 are perfect crystal, which the lower and the upper lead continue.", "cell_A": [[7.7178, 0.0, 0.0], [2.5726, 7.2764, 0.0], [0.0, 0.0, 35.0]], "atoms_A": [["Mo", 5.145, 3.638, 8.728], ["Mo", 5.145, 6.367, 8.728], ["Mo", 2.573, 1.819, 8.728], ["Mo", 2.573, 4.548, 8.728], ["Mo", 0.0, 0.0, 8.728], ["Mo", 7.718, 2.729, 8.728], ["Mo", 7.718, 5.457, 8.728], ["Mo", 5.145, 0.91, 8.728], ["Mo", 6.432, 4.548, 6.5], ["Mo", 3.859, 0.0, 6.5], ["Mo", 3.859, 2.729, 6.5], ["Mo", 3.859, 5.457, 6.5], ["Mo", 1.286, 0.91, 6.5], ["Mo", 1.286, 3.638, 6.5], ["Mo", 9.004, 6.367, 6.5], ["Mo", 6.432, 1.819, 6.5], ["Mo", 4.137, 2.349, 25.29], ["Mo", 4.137, 5.077, 25.29], ["Mo", 1.565, 0.53, 25.29], ["Mo", 1.565, 3.258, 25.29], ["Mo", 9.282, 5.987, 25.29], ["Mo", 6.71, 1.439, 25.29], ["Mo", 6.71, 4.168, 25.29], ["Mo", 6.71, 6.896, 25.29], ["Mo", 2.851, 1.439, 27.517], ["Mo", 2.851, 4.168, 27.517], ["Mo", 2.851, 6.896, 27.517], ["Mo", 7.996, 2.349, 27.517], ["Mo", 7.996, 5.077, 27.517], ["Mo", 5.424, 0.53, 27.517], ["Mo", 5.424, 3.258, 27.517], ["Mo", 5.424, 5.987, 27.517], ["Mo", 1.213, 0.996, 15.366], ["Mo", 8.999, 3.699, 15.36], ["Mo", 8.835, 6.555, 15.527], ["Mo", 6.325, 1.89, 15.415], ["Mo", 6.416, 4.723, 15.318], ["Mo", 3.768, 0.174, 15.606], ["Mo", 3.822, 2.734, 15.475], ["Mo", 3.797, 5.565, 15.321], ["Mo", 2.567, 1.825, 13.186], ["Mo", 2.557, 4.569, 13.183], ["Mo", 7.697, 0.033, 13.209], ["Mo", 7.682, 2.746, 13.185], ["Mo", 7.709, 5.503, 13.194], ["Mo", 5.114, 0.934, 13.208], ["Mo", 5.126, 3.646, 13.19], ["Mo", 5.145, 6.405, 13.18], ["Mo", 3.856, 2.726, 10.948], ["Mo", 3.859, 5.46, 10.957], ["Mo", 1.29, 0.915, 10.951], ["Mo", 1.288, 3.642, 10.947], ["Mo", 9.003, 6.369, 10.951], ["Mo", 6.434, 1.814, 10.957], ["Mo", 6.431, 4.547, 10.947], ["Mo", 3.868, 0.001, 10.951], ["Mo", 8.005, 5.105, 18.674], ["Mo", 5.38, 0.526, 18.555], ["Mo", 5.438, 3.239, 18.659], ["Mo", 5.422, 6.015, 18.675], ["Mo", 2.892, 1.419, 18.62], ["Mo", 2.859, 4.133, 18.69], ["Mo", 2.845, 6.91, 18.678], ["Mo", 8.016, 2.316, 18.679], ["Mo", 6.706, 4.168, 20.837], ["Mo", 6.717, 6.907, 20.833], ["Mo", 4.135, 2.338, 20.834], ["Mo", 4.137, 5.076, 20.843], ["Mo", 1.569, 0.536, 20.847], ["Mo", 1.562, 3.256, 20.848], ["Mo", 9.281, 5.998, 20.838], ["Mo", 6.704, 1.441, 20.834], ["Mo", 5.421, 3.259, 23.065], ["Mo", 5.426, 5.987, 23.064], ["Mo", 2.851, 1.44, 23.061], ["Mo", 2.848, 4.168, 23.063], ["Mo", 2.852, 6.899, 23.064], ["Mo", 7.992, 2.35, 23.063], ["Mo", 7.995, 5.079, 23.065], ["Mo", 5.423, 0.53, 23.06], ["O", 8.036, 4.94, 16.639], ["O", 5.412, 5.889, 16.635], ["O", 5.511, 3.308, 16.616], ["O", 8.003, 2.29, 16.619], ["O", 2.911, 4.154, 16.635], ["O", 2.904, 6.827, 16.622]]}, "run_times": ["r²SCAN relaxation of a bulk crystal, in our DFT code (1 atoms): 4 s on 8 vCPUs (AMD EPYC).", "r²SCAN relaxation of the bulk crystals on their common plane lattice, in our DFT code (1 atoms): 11 s on 8 vCPUs (AMD EPYC).", "search for the stack's forms with the learned potentials PET-MAD-XS and PET-MAD, 4 runs (86 atoms): 785 to 1,045 s each on 16 vCPUs (AMD EPYC).", "r²SCAN relaxation of the stack, in our DFT code, 13 runs (83 to 86 atoms): 343 to 708 s each on 16 vCPUs (AMD EPYC).", "r²SCAN single point of a strained bulk crystal, in our DFT code (1 atoms): 11 s on 8 vCPUs (AMD EPYC).", "r²SCAN single point, in our DFT code, 5 runs (42 to 86 atoms): 23 to 53 s each on one H200.", "search for the weakest cut with the learned potentials PET-MAD-XS and PET-MAD, 2 runs (86 atoms): 159 to 189 s each on 16 vCPUs (AMD EPYC).", "r²SCAN relaxation of one of the parted halves, in our DFT code, 4 runs (43 to 44 atoms): 10 to 12 s each on one H100.", "r²SCAN relaxation of one of the parted halves, in our DFT code, 8 runs (42 to 44 atoms): 9 to 13 s each on one H200.", "PBEsol relaxation of a bulk crystal, in our DFT code (1 atoms): 7 s on 8 vCPUs (AMD EPYC).", "PBEsol single point, in our DFT code, 3 runs (42 to 86 atoms): 14 to 22 s each on one H200.", "RPBE relaxation of a bulk crystal, in our DFT code (1 atoms): 6 s on 8 vCPUs (AMD EPYC).", "RPBE single point, in our DFT code, 3 runs (42 to 86 atoms): 15 to 27 s each on one H200.", "r²SCAN transmission in our DFT code, 3 runs (166 atoms): 75 to 81 s each on one H200.", "PBEsol transmission in our DFT code (166 atoms): 75 s on one H200.", "LAK transmission in our DFT code (166 atoms): 81 s on one H200."]}